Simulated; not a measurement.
{"formula": "LiSb3O4I2", "space_group": "Amm2", "property": "electric field gradients and quadrupole couplings", "method": {"name": "r²SCAN", "program": "dft", "known_error": "In our tests on 74 crystals, 83 quadrupole couplings of various elements lay typically 10% from the measured ones, and within 25% four times in five, though small ones can be far off."}, "notes": ["The gradients are for atoms at rest. Vzz is the tensor's principal value of largest size. A coupling is the size of eQVzz/h, for the isotope's tabulated quadrupole moment Q (Stone, IAEA, INDC(NDS)-0833, 2021). A site's number counts its element's sites in the structure's order.", "Spin–orbit coupling is left out, which can move the gradients at and beside Sb and I. In our tests it moved some heavy elements' by next to nothing, and Bi's in Bi₂Se₃ by over half.", "The remaining notes are on the crystal's structure and ground state.", "The gap in r²SCAN is typically 20 to 30% too narrow, by our tests.", "With spin–orbit coupling a gap in r²SCAN is usually too narrow, so it needn't be nearer the real one than the gap without."], "values": {"sites": {"Li": {"Vzz_1e21_V_per_m2": 0.24, "asymmetry": 0.02, "isotope": "7Li", "quadrupole_coupling_size_MHz": 0.23, "highest_NQR_line_MHz": 0.115}, "Sb1": {"Vzz_1e21_V_per_m2": -13.9, "asymmetry": 0.1, "isotope": "121Sb", "quadrupole_coupling_size_MHz": 182, "highest_NQR_line_MHz": 54.6}, "Sb2": {"Vzz_1e21_V_per_m2": -22.2, "asymmetry": 0.07, "isotope": "121Sb", "quadrupole_coupling_size_MHz": 292, "highest_NQR_line_MHz": 87.4}, "Sb3": {"Vzz_1e21_V_per_m2": -14.2, "asymmetry": 0.14, "isotope": "121Sb", "quadrupole_coupling_size_MHz": 187, "highest_NQR_line_MHz": 55.7}, "O": {"Vzz_1e21_V_per_m2": -6.58, "asymmetry": 0.29, "isotope": "17O", "quadrupole_coupling_size_MHz": 4.08, "highest_NQR_line_MHz": 1.2}, "I1": {"Vzz_1e21_V_per_m2": 16.3, "asymmetry": 0.3, "Vzz_axis": "along c", "isotope": "127I", "quadrupole_coupling_size_MHz": 271, "highest_NQR_line_MHz": 79.9}, "I2": {"Vzz_1e21_V_per_m2": 15.1, "asymmetry": 0.38, "Vzz_axis": "along c", "isotope": "127I", "quadrupole_coupling_size_MHz": 251, "highest_NQR_line_MHz": 73.3}}}, "structure": {"cell": {"a": 5.427, "b": 5.447, "c": 13.203}, "sites": [["Li", "2a", 0, 0, 0], ["Sb", "2a", 0, 0, 0.3638], ["Sb", "2b", 0.5, 0, 0.5259], ["Sb", "2b", 0.5, 0, 0.8654], ["O", "8f", 0.2572, 0.2416, 0.4445], ["I", "2a", 0, 0, 0.7069], ["I", "2b", 0.5, 0, 0.1923]], "relaxed_in": "r²SCAN", "starting_structure": "a calculated one, made by putting other elements into a structure from the Materials Project or the Crystallography Open Database and relaxing it with the learned potential PET-OMat"}, "ground_state": {"method": "r²SCAN", "program": "dft", "energy_above_hull_meV_per_atom": 62, "magnetic_order": "none"}, "notes_on_the_results": {"notes": ["By Löwdin's projections, I1's p orbital along the axis of Vzz holds 1.76 electrons, and the two across it 1.81 each on average; I2's p orbital along the axis of Vzz holds 1.78 electrons, and the two across it 1.84 each on average. These counts move charge from anions to cations, so they compare only between sites with like neighbours, and to about 0.03 electron. In our tests an imbalance of under 0.2 electron followed the gradient poorly."]}, "run_times": {"this_property": ["r²SCAN single point with electric field gradients (10 atoms, 200 k-points): 41 s on 4 vCPUs (Intel Xeon).", "r²SCAN single point (10 atoms, 200 k-points): 40 s on 4 vCPUs (Intel Xeon).", "Together these used 5.4 vCPU-minutes."]}}